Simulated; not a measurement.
{"formula": "Ru6Ga5Ge", "space_group": "Cmmm", "property": "orbital make-up of the electronic states", "method": {"name": "r²SCAN, with Löwdin's projections of the states", "program": "our DFT code", "known_error": "In our tests on 61 crystals, our DFT code and VASP agreed within 0.05 eV on a centre and 1 point on a share nine times in ten, but another choice of orbitals often changes a share by 10 to 60% of itself, and typically moves a centre by 0.1 eV, or by 0.3 for an early metal's d and 0.7 for a metal's p."}, "notes": ["Our DFT code projects the states on free atoms' orbitals, made orthogonal by Löwdin's method, and our own script averages over energy, so counts and shares are approximate.", "A shell's centre is the mean energy of the middle 80% of its filled states, over all its element's atoms, and its marks are the means around their 10% and 90% points. Its count includes its share of the bonds, so a formally empty shell has one too.", "Energies are from the Fermi level, and states are counted down to −12 eV, or −17 for Ga 4s, Ga 4p, Ge 4s and Ge 4p. A shell may have gaps between its marks, so its centre is a mean and needn't be a level. Weight in a distant band can pull a mark far out, and the centre too.", "Densities of states are of both spins, and are converged to about 5%, except beside narrow peaks and in dips. Those at the Fermi level are averaged over about 0.1 eV, so beside a steep edge they take in its tail.", "The rest of the states lies in shells that aren't named, such as most elements' outer s, or in no orbital, as between the atoms. Most metals' empty p shells aren't projected on, so their neighbours' counts and shares take in part of that weight."], "values": {"filled_shells": {"Ru 4d": {"electrons_per_atom": 7.5, "centre_eV": -2.15, "lower_mark_eV": -5.2, "upper_mark_eV": -0.4}, "Ga 4s": {"electrons_per_atom": 0.9, "centre_eV": -7.56, "lower_mark_eV": -9.6, "upper_mark_eV": -4.7}, "Ga 4p": {"electrons_per_atom": 2.0, "centre_eV": -4.08, "lower_mark_eV": -8.3, "upper_mark_eV": -1.2}, "Ge 4s": {"electrons_per_atom": 1.2, "centre_eV": -9.83, "lower_mark_eV": -11.2, "upper_mark_eV": -6.4}, "Ge 4p": {"electrons_per_atom": 2.5, "centre_eV": -4.47, "lower_mark_eV": -7.6, "upper_mark_eV": -1.6}}, "states_at_the_fermi_level_per_eV_per_atom": 0.79, "mean_states_per_eV_per_atom_in_ranges_from_the_fermi_level": {"−1.5 to 0 eV": 1.11, "−0.3 to 0 eV": 0.89, "0 to 0.3 eV": 0.54, "0 to 1.5 eV": 0.27}, "shares_at_the_fermi_level_percent": {"Ru 4d": 88, "Ga 4p": 6, "Ga 4s": 1, "Ge 4p": 1, "the rest": 3}, "states_at_the_fermi_level_per_eV_per_atom_of_its_element": {"Ru 4d": 1.39, "Ga 4s": 0.028, "Ga 4p": 0.12, "Ge 4s": 0.031, "Ge 4p": 0.11}}, "structure": {"cell": {"a": 4.239, "b": 12.725, "c": 5.997}, "sites": [["Ru", "4k", 0, 0, 0.2571], ["Ru", "8n", 0, 0.336, 0.2503], ["Ga", "2b", 0.5, 0, 0], ["Ga", "4i", 0, 0.1665, 0], ["Ga", "4j", 0, 0.1707, 0.5], ["Ge", "2c", 0.5, 0, 0.5]], "relaxed_in": "r²SCAN", "starting_structure": "a calculated one from the Alexandria database"}, "ground_state": {"method": "r²SCAN", "program": "our DFT code", "energy_above_hull_meV_per_atom": 0, "magnetic_order": "none"}, "notes_on_the_results": {"notes": ["Within 1.5 eV of the Fermi level the density of states, per eV and atom and averaged over about 0.1 eV, is highest (1.41) at −0.75 eV. It stays above half of that from −2.28 to +0.08 eV, which reaches beyond those 1.5 eV. Within 1.5 eV of the Fermi level it is lowest (0.18) at +0.90 eV."]}, "run_times": {"this_property": ["Our DFT code, r²SCAN single point with density of states (12 atoms, 486 k-points, 2,816-point k-mesh for the density of states): 51 s on 16 vCPUs (AMD EPYC)."]}}